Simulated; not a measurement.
{"reaction": "TiCp(OtBu)3 → TiCp(OtBu)2 + OtBu", "what": "Loss of OtBu from tris(tert-butoxo)(cyclopentadienyl)titanium as a radical, in the gas", "ligands": {"Cp": "cyclopentadienyl", "OtBu": "tert-butoxo"}, "about": "Each species is calculated as one uncharged molecule in vacuum, in its lowest form found, whatever its form in a real solid, liquid or vapour. Molecules are chosen to fill series, and some have never been made.", "series": ["Loss of OtBu from MCp(OtBu)3 as a radical, in the gas", "Loss of X from TiCpX3 as a radical, in the gas", "Loss of OtBu from Ti(OtBu)3Z as a radical, in the gas", "Loss of OtBu from Ti(OtBu)ₙCp₄₋ₙ as a radical, in the gas"], "method": {"program": "The DFT code, in Gaussian basis sets, with all electrons and scalar relativity (X2C).", "structures": "Shapes, conformers and spins were searched with the learned potential OrbMol-v2. The lowest few of each spin were then relaxed in PBE0-D3(BJ), which also gave the harmonic vibrations. That used x2c-TZVPPall on C and H, and the energies' basis on other atoms.", "energies": "Single points on those structures, each with a search for lower electronic states, in x2c-TZVPPall (quadruple zeta from K on) with added diffuse functions, and with no counterpoise correction. Open shells are unrestricted, and so is a singlet where that lowers it. Each species has the spin that is lowest in ωB97M-V, which is the main method. ωB97M(2) is a double hybrid. Its second-order term can fail badly for a partly filled d shell, above all in the first row.", "thermal_terms": "An ideal gas at 1 bar, of rigid rotors with PBE0-D3(BJ)'s unscaled harmonic vibrations. The entropy of modes under about 100 cm⁻¹ is damped by Grimme's formula. Only one conformer counts, so entropies and free energies of floppy molecules are rough. All the methods share these terms, and the spin–orbit shift.", "charges_and_bond_orders": "Intrinsic charges and spin populations come from the DFT code's own form of intrinsic atomic orbitals, and bond orders are Wiberg–Mayer indices in similar orbitals.", "spin_orbit_coupling": "Only degenerate radicals' first-order lowering is counted, from their PBE0 orbitals, or for a free atom from the DFT code's built-in PBE atom."}, "check_against_measurements": "This reaction counts as unchecked, as the check had too few cases like it. On 30 measured transition metals' bond enthalpies (nearly all to F, Cl or methyl, and none of them to Zr or Hf), ωB97M-V is off by a mean of 18 kJ/mol (4.8%), and passes the marks that were set beforehand.", "check_of_the_search": "Of 139 random reactions that were searched again, with 2.5 times the effort and other random starts, 0 of 263 species and 2 of 32 saddles came out over 4 kJ/mol lower. The largest fall in a barrier was 41 kJ/mol (13%). The reaction enthalpies moved by a mean of 0.1 kJ/mol (0.04%). That leaves out 1 whose repeat hadn't ended.", "products_less_reactants": {"enthalpy_at_298_K_kJ_per_mol": {"ωB97M-V": 339.2, "PBE0-D3(BJ)": 336.7, "r²SCAN-D4": 358.2, "ωB97M(2)": 365.2}, "agreement": "The 4 values agree on its sign. They span 29 kJ/mol, or 8% of ωB97M-V's.", "its_parts_kJ_per_mol": {"ωB97M-V electronic energy": 349.2, "spin–orbit shift": -0.8, "PBE0-D3(BJ) zero-point energy": -10.3, "heating to 298 K": 1.1}, "PBE0-D3(BJ)_entropy_at_298_K_J_per_mol_K": 207, "ωB97M-V_Gibbs_energy_at_1_bar_kJ_per_mol": {"298 K": 278, "500 K": 234, "700 K": 190}, "D3(BJ)_dispersion's_part_of_PBE0's_value_kJ_per_mol": 35.8}, "the_broken_bond_in_PBE0-D3(BJ)": {"ligand": "OtBu", "distances_Å": {"Ti–O": 1.813}, "bond_order": 0.94, "relaxed_force_constant_N_per_m": 287, "ligand's_intrinsic_charge_e": -0.37, "ligand's_Bader_charge_e": -0.59, "electronic_energy_to_part_the_unrelaxed_fragments_kJ_per_mol": 406, "their_relaxation_afterwards_kJ_per_mol": {"the rest": -54, "the ligand": -5}}, "ceilings_on_the_rate": {"method": "A rough ceiling, as no path was searched: the equilibrium constant, times the rate at which the two products would rejoin if every collision of hard spheres 5 Å across did so, and at most kT/h. A barrier to rejoining, a change of spin or the need to line up makes the real rate lower, perhaps by powers of ten. It's the forward rate alone, in the high-pressure limit, so a small molecule at a reactor's pressure can be far slower, and a surface far faster. The rates aren't checked against measurements, and an error of 10 kJ/mol changes one 8-fold at 300 °C. The methods share their entropies, whose error can be tenfold too, and isn't in the spread.", "200 °C": {"log10_of_the_rate_per_s": {"ωB97M-V": -16.7, "PBE0-D3(BJ)": -16.4, "r²SCAN-D4": -18.8, "ωB97M(2)": -19.6}, "spread_across_methods_in_powers_of_ten": 3.1, "in_ωB97M-V": {"set_by": "the products' parting", "ΔH_kJ_per_mol": 338, "log10_of_the_prefactor_of_exp(−ΔH/RT)_per_s": 20.5}}, "300 °C": {"log10_of_the_rate_per_s": {"ωB97M-V": -10.2, "PBE0-D3(BJ)": -9.9, "r²SCAN-D4": -11.9, "ωB97M(2)": -12.5}, "spread_across_methods_in_powers_of_ten": 2.6, "in_ωB97M-V": {"set_by": "the products' parting", "ΔH_kJ_per_mol": 336, "log10_of_the_prefactor_of_exp(−ΔH/RT)_per_s": 20.5}}, "400 °C": {"log10_of_the_rate_per_s": {"ωB97M-V": -5.6, "PBE0-D3(BJ)": -5.4, "r²SCAN-D4": -7.0, "ωB97M(2)": -7.6}, "spread_across_methods_in_powers_of_ten": 2.2, "in_ωB97M-V": {"set_by": "the products' parting", "ΔH_kJ_per_mol": 335, "log10_of_the_prefactor_of_exp(−ΔH/RT)_per_s": 20.4}}}, "species": [{"species": "TiCp(OtBu)3", "name": "tris(tert-butoxo)(cyclopentadienyl)titanium", "formula": "C17H32O3Ti", "spin": "singlet", "starts_relaxed": {"by the learned potential": 48, "by DFT, until clearly higher": 2}, "in_PBE0-D3(BJ)": {"bonds_to_the_centre": [{"ligand": "Cp", "count": 1, "binds": "by 5 of its 5 possible donor atoms", "distances_Å": {"Ti–C": [2.394, 2.405, 2.413, 2.42, 2.423]}, "sum_of_those_bonds'_orders": 1.02, "ligand's_intrinsic_charge_e": -0.38}, {"ligand": "OtBu", "count": 1, "distances_Å": {"Ti–O": 1.813}, "bond_order": 0.94, "relaxed_force_constant_N_per_m": 287, "ligand's_intrinsic_charge_e": -0.37}, {"ligand": "OtBu", "count": 2, "distances_Å": {"Ti–O": 1.786}, "bond_order": 1.01, "relaxed_force_constant_N_per_m": 360, "ligand's_intrinsic_charge_e": -0.33}], "angles_degrees": {"Cp–Ti–O": [112, 116, 117], "O–Ti–O": [102, 104, 105]}, "centre's_charge_e": {"intrinsic": 1.43, "Bader": 2.21}, "dipole_moment_D": 1.54, "highest_filled_level_eV": -6.49, "orbital_gap_eV": 5.76, "zero_point_energy_kJ_per_mol": 1212.7, "entropy_at_298_K_J_per_mol_K": 715, "strongest_harmonic_infrared_bands_[cm⁻¹,km/mol]": [[1020, 372], [1052, 342], [1081, 222], [1215, 506], [3136, 371]], "atoms_Å": "Ti 0.000 0.000 0.000; C -2.035 -1.249 -0.349; C -1.232 -2.020 0.523; C -0.080 -2.412 -0.176; C -0.157 -1.877 -1.479; C -1.374 -1.173 -1.587; H -2.970 -0.773 -0.096; H -1.451 -2.243 1.555; H 0.756 -2.956 0.232; H 0.598 -1.962 -2.244; H -1.710 -0.625 -2.453; C 4.014 -0.450 0.964; C 2.966 0.481 0.371; C 3.395 0.962 -1.009; C 2.730 1.666 1.298; O 1.779 -0.268 0.229; H 4.971 0.063 1.086; H 4.162 -1.312 0.312; H 3.686 -0.810 1.941; H 4.314 1.549 -0.950; H 2.610 1.580 -1.448; H 3.569 0.108 -1.665; H 3.649 2.240 1.434; H 1.966 2.327 0.886; H 2.391 1.319 2.275; C -0.346 0.008 3.786; C -1.095 0.912 2.816; C -0.886 2.375 3.184; C -2.582 0.578 2.809; O -0.572 0.722 1.530; H 0.720 0.237 3.767; H -0.474 -1.039 3.506; H -0.713 0.140 4.806; H -1.260 2.583 4.188; H 0.176 2.623 3.148; H -1.413 3.020 2.478; H -3.103 1.201 2.079; H -3.022 0.756 3.791; H -2.741 -0.468 2.546; C -0.518 2.668 -3.070; C -0.710 2.576 -1.563; C -2.192 2.516 -1.213; C -0.054 3.759 -0.864; O -0.077 1.403 -1.117; H -0.970 1.805 -3.563; H 0.546 2.681 -3.312; H -0.978 3.575 -3.469; H -2.316 2.403 -0.135; H -2.704 3.427 -1.531; H -2.667 1.666 -1.707; H 1.011 3.793 -1.101; H -0.164 3.661 0.217; H -0.509 4.701 -1.178"}}, {"species": "TiCp(OtBu)2", "name": "bis(tert-butoxo)(cyclopentadienyl)titanium", "formula": "C13H23O2Ti", "spin": "doublet", "⟨S²⟩_in_ωB97M-V": 0.752, "starts_relaxed": {"by the learned potential": 40, "by DFT, until clearly higher": 2}, "in_PBE0-D3(BJ)": {"bonds_to_the_centre": [{"ligand": "Cp", "count": 1, "binds": "by 5 of its 5 possible donor atoms", "distances_Å": {"Ti–C": [2.349, 2.369, 2.37, 2.38, 2.382]}, "sum_of_those_bonds'_orders": 1.05, "ligand's_intrinsic_charge_e": -0.45}, {"ligand": "OtBu", "count": 2, "distances_Å": {"Ti–O": 1.799}, "bond_order": 0.98, "relaxed_force_constant_N_per_m": 366, "ligand's_intrinsic_charge_e": -0.38}], "angles_degrees": {"Cp–Ti–O": [123, 124], "O–Ti–O": [113]}, "centre's_charge_e": {"intrinsic": 1.22, "Bader": 1.82}, "centre's_intrinsic_spin_population": 1.05, "dipole_moment_D": 0.16, "highest_filled_level_eV": -5.13, "orbital_gap_eV": 4.41, "zero_point_energy_kJ_per_mol": 881.3, "entropy_at_298_K_J_per_mol_K": 599, "strongest_harmonic_infrared_bands_[cm⁻¹,km/mol]": [[809, 152], [1072, 598], [1226, 486], [1248, 129], [3134, 214]], "atoms_Å": "Ti 0.000 0.000 0.000; C -0.288 1.706 -1.589; C -0.712 0.506 -2.204; C 0.402 -0.346 -2.323; C 1.525 0.329 -1.797; C 1.102 1.598 -1.357; H -0.907 2.562 -1.367; H -1.725 0.267 -2.489; H 0.396 -1.348 -2.724; H 2.528 -0.066 -1.731; H 1.722 2.343 -0.884; C 1.861 0.045 3.637; C 1.956 0.847 2.346; C 1.679 2.321 2.615; C 3.329 0.669 1.711; O 0.981 0.366 1.463; H 2.599 0.385 4.367; H 0.866 0.152 4.072; H 2.034 -1.013 3.435; H 1.727 2.890 1.685; H 2.409 2.737 3.312; H 0.682 2.443 3.041; H 3.503 -0.384 1.485; H 3.393 1.236 0.780; H 4.119 1.015 2.380; C -2.562 -2.819 1.471; C -2.479 -1.964 0.213; C -3.725 -1.099 0.076; C -2.305 -2.847 -1.017; O -1.365 -1.124 0.333; H -2.655 -2.180 2.351; H -3.421 -3.491 1.435; H -1.656 -3.417 1.578; H -3.826 -0.448 0.946; H -3.653 -0.472 -0.815; H -4.624 -1.713 -0.006; H -3.146 -3.534 -1.130; H -2.238 -2.234 -1.918; H -1.388 -3.433 -0.929"}}, {"species": "OtBu", "name": "tert-butoxyl radical", "formula": "C4H9O", "smiles": "CC(C)(C)[O]", "spin": "doublet", "⟨S²⟩_in_ωB97M-V": 0.754}], "run_times": ["search over shapes, conformers and spins, with the learned potential OrbMol-v2, 3 runs (14 to 53 atoms): 17 to 1,085 s each on 4 vCPUs (AMD EPYC, Intel Xeon).", "PBE0-D3(BJ) relaxations and vibrations, in the DFT code (53 atoms): 3,642 s on 32 vCPUs (Intel Xeon).", "single points in four functionals, with PBE0's charges and bond orders, in the DFT code (53 atoms): 1,747 s on 32 vCPUs (Intel Xeon).", "PBE0-D3(BJ) relaxations and vibrations, in the DFT code (39 atoms): 1,376 s on 16 vCPUs (AMD EPYC).", "single points in four functionals, with PBE0's charges and bond orders, in the DFT code (39 atoms): 585 s on 16 vCPUs (AMD EPYC).", "PBE0-D3(BJ) relaxations and vibrations, in the DFT code (14 atoms): 50 s on 4 vCPUs (AMD EPYC).", "single points in four functionals, with PBE0's charges and bond orders, in the DFT code (14 atoms): 85 s on 4 vCPUs (AMD EPYC).", "PBE0-D3(BJ) single points of the two unrelaxed fragments, in the DFT code (39 atoms): 39 s on 16 vCPUs (AMD EPYC)."]}